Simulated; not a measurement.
{"formula": "Nb2MnIr5", "space_group": "Amm2", "property": "altermagnetism and spin splitting", "method": {"name": "r²SCAN", "program": "dft", "known_error": "Its classing of a given order agreed with a second analysis for all 137 antiferromagnets in our tests, so it is as sure as the calculated order and structure."}, "notes": ["The values leave out spin–orbit coupling.", "The remaining notes are on the crystal's structure and ground state.", "r²SCAN can give a metal moments that are too large, or that the real one lacks, and can choose the wrong order."], "structure": {"cell": {"a": 4.456, "b": 5.581, "c": 9.536}, "sites": [["Nb", "2a", 0, 0, 0], ["Nb", "2b", 0.5, 0, 0.3291], ["Mn", "2a", 0, 0, 0.5119], ["Ir", "2b", 0.5, 0, 0.8282], ["Ir", "4d", 0, 0.2451, 0.7517], ["Ir", "4e", 0.5, 0.2441, 0.5793]], "relaxed_in": "r²SCAN", "starting_structure": "a calculated one from the Open Quantum Materials Database"}, "values": {"is_altermagnet": false, "largest_spin_moment_within_a_sphere_μB": 3.47}, "ground_state": {"method": "r²SCAN", "program": "dft", "energy_above_hull_meV_per_atom": 7, "magnetic_order": "antiferromagnetic"}, "notes_on_the_results": {"notes": ["In the calculated order, spins are opposed in all of the Mn–Mn pairs at 4.46 Å and in all at 5.52 Å. The real crystal's pattern can be another.", "It isn't an altermagnet, since a translation takes one spin's atoms to the other's, which makes the two spins' bands the same at every k-point. None of the orders that were searched is one."]}}